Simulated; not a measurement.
{"formula": "ZnB12O14(OH)10", "space_group": "P2_1/c", "property": "the gap in a hybrid whose share of exact exchange follows the crystal's screening", "method": {"name": "a dielectric-dependent hybrid, starting from the crystal as relaxed in r²SCAN+rVV10", "program": "dft", "run_in": "DD-r²SCANH with spin–orbit coupling", "in_general": "DD-r²SCANH is r²SCAN with a share 1/ε∞ of exact exchange at every range. Elements beyond Ni bring spin–orbit coupling, except beside some lanthanides. Zero-point motion, narrowing wide gaps by up to 1 eV, is omitted. Allowing for both, over 39 solids (Riemelmoser et al., 2026, Nat. Commun. 17, 8323) its mean error was 0.1 eV for gaps under 4.5 eV and 0.4 above. HSE06 rivals it only below 2 eV. The DFT code gives the permittivity and the levels, and our own scripts find the band edges among them.", "caveats": ["This hybrid has no fitted number, but its authors chose r²SCAN as its base by agreement with measured band gaps, and this crystal may have been among those compared."]}, "values": {"band_gap_by_DD-r²SCANH_in_eV": 10.58, "excess_of_the_least_direct_gap_over_the_band_gap_by_DD-r²SCANH_in_eV": 0, "electronic_permittivity_by_r²SCAN": 2.45}, "structure": {"cell": {"a": 11.416, "b": 8.519, "c": 8.615, "beta": 102.65}, "sites": [["Zn", "2a", 0, 0, 0], ["H", "4e", 0.1827, 0.117, 0.3492], ["H", "4e", 0.2093, 0.6421, 0.5066], ["H", "4e", 0.2659, 0.5925, 0.0693], ["H", "4e", 0.3235, 0.2252, 0.7043], ["H", "4e", 0.41, 0.0988, 0.9317], ["B", "4e", 0.0201, 0.247, 0.7511], ["B", "4e", 0.0861, 0.5184, 0.2037], ["B", "4e", 0.1471, 0.2039, 0.557], ["B", "4e", 0.2825, 0.0396, 0.14], ["B", "4e", 0.3512, 0.6011, 0.897], ["B", "4e", 0.4745, 0.5987, 0.7077], ["O", "4e", 0.0106, 0.0775, 0.7678], ["O", "4e", 0.0495, 0.2133, 0.1], ["O", "4e", 0.0842, 0.6762, 0.222], ["O", "4e", 0.1309, 0.202, 0.3812], ["O", "4e", 0.1606, 0.455, 0.116], ["O", "4e", 0.1864, 0.5353, 0.5252], ["O", "4e", 0.2653, 0.2142, 0.1194], ["O", "4e", 0.2751, 0.0033, 0.3042], ["O", "4e", 0.3293, 0.6539, 0.0373], ["O", "4e", 0.3985, 0.0006, 0.1103], ["O", "4e", 0.4196, 0.1422, 0.8295], ["O", "4e", 0.4514, 0.8464, 0.3483]], "relaxed_in": "r²SCAN+rVV10", "starting_structure": "a measured one from the Crystallography Open Database"}, "notes_on_the_results": {"notes": ["The DFT code calculated the crystal as relaxed in r²SCAN+rVV10, with no atom moved, in the dielectric-dependent hybrid DD-r²SCANH, which here is r²SCAN with 40.9% exact exchange at every range.", "That share is the inverse of the electronic permittivity, which by perturbation theory in r²SCAN is 2.45, the mean of the principal values 2.36, 2.43 and 2.55.", "Band gap in DD-r²SCANH, with spin–orbit coupling: 10.58 eV, direct, at Γ. Without the coupling the band gap is the same. The change that the coupling makes was found on a coarser k-mesh.", "DD-r²SCANH tends to overestimate gaps over 10 eV. In four solids to which it gives 13 to 23 eV, it lies 0.2 to 1.7 eV above the measured gaps, or 0.2 to 1.5 with zero-point motion allowed for (Riemelmoser et al., 2026, Nat. Commun. 17, 8323)."]}, "run_times": {"this_calculation": ["r²SCAN DFPT permittivity and Born charges with their ground state (94 atoms, 12 k-points, further k-points of its own for the field's response): 50 s on 16 vCPUs (AMD EPYC).", "r²SCAN-based global hybrid single point with band energies, 2 runs (94 atoms): 4.5 min (6 k-points, bands at 6 k-points) and 5.2 min (8 k-points, bands at 4 k-points) on 32 vCPUs (AMD EPYC).", "r²SCAN+SOC single point with band energies (94 atoms, 12 k-points, with a search for the band edges over many further k-points): 88 s on 16 vCPUs (Intel Xeon).", "r²SCAN-based global hybrid+SOC single point with band energies (94 atoms, 6 k-points, bands at 1 k-point): 16 min on 32 vCPUs (AMD EPYC).", "Together these used 14 vCPU-hours."]}}